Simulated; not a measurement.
{"material": "amorphous SiO₂/largely crystalline HfO₂ with an oxide layer of 75% Sr and 25% V", "family": "dipole layers between amorphous silica and largely crystalline hafnia", "design": {"dopant": "V", "codopant": "Sr", "share": 75}, "added_cations_1e14_per_cm2": {"Sr": 5.44, "V": 1.81}, "method": "Learned potentials made this structure. NEP89 quenched the two films, and PET-MAD relaxed them, and then, with every mass set to 25 u, melted the middle of the stack at 5000 K, held it at 3200 K for 4.5 ps, cooled it to 1400 K in 9 ps and then to 100 K, and relaxed it. r²SCAN at 500 eV (PAW, Γ point, dipole correction) then relaxed it for up to 12 steps, towards 0.12 eV/Å. Atoms tagged 0 stayed where the potentials put them, and those tagged 2 moved as one body. The undoped stacks' and crystalline oxides' values were calculated beforehand in the DFT code, with the same PAW files. A threshold shift is the vacuum step of a blank, which is the same stack with a layer of HfO₂, less this stack's.", "check_against_measurements": "This method missed its check: for six elements, differences between mean shifts were 0.32 V off, where 0.25 was allowed and predicting no change gives 0.44. That supports a large change's direction, and not its size. The other quantities are unchecked. Measured with Sr alone, in other stacks: the most negative of five caps of unknown dose (Kirsch et al., Applied Physics Letters, 2008), whose shifts were 0.25 to 0.6 V in size (Sivasubramani et al., VLSI Symposium 2007). No measured shift was compared for V.", "limits": "There is no silicon channel, gate metal or fixed charge, and the layer was put at the interface by hand. The potentials have no explicit long-range electrostatics. PET-MAD's energies favour large dipoles more than r²SCAN's do, so it probably exaggerates differences between layers. The slab's free faces can set its gap. The melt's height is fixed by an assumed volume for each oxide, which the added thickness mostly repeats.", "note": "This is one small glass. Its step scatters from glass to glass by 0.6 to 1.2 V, depending on the layer, so only the mean of many is a prediction. A state's shares are as the DFT code divides it among the atoms, and another division would give other shares.", "zero_of_the_shifts": "The blank only adds HfO₂ to HfO₂, which should shift nothing, yet its vacuum step lies 0.26 ± 0.05 V from that of the stack with no layer, for an unknown cause. So the zero of these shifts is unsure by about that much, and those from the blank were mostly more negative than the measured ones.", "threshold_shift_of_all_cells_V": {"mean": -0.966, "standard_error": 0.083, "cells": 128, "mean_from_the_stack_with_no_layer": -0.702}, "r2SCAN": {"vacuum_step_hafnia_less_silica_eV": -0.102, "slab_gap_eV": 3.021, "highest_filled_state_shares": {"O": 0.94, "Si": 0.0, "Hf": 0.03, "Sr": 0.02, "V": 0.01}, "lowest_empty_state_shares": {"O": 0.28, "Si": 0.0, "Hf": 0.04, "Sr": 0.01, "V": 0.67}, "threshold_shift_V": -1.458, "largest_force_left_eV_per_angstrom": 0.069, "dopants": {"Sr": {"effective_coordination_number": 4.67, "oxygen_bond_angstrom": 2.507, "share_of_its_oxygens_on_Si": 0.58, "share_of_its_oxygens_on_Hf": 0.42}, "V": {"effective_coordination_number": 3.91, "oxygen_bond_angstrom": 1.708, "share_of_its_oxygens_on_Si": 0.0, "share_of_its_oxygens_on_Hf": 0.75}}, "Si_O_Si_bridges": 45, "oxygens_on_one_Si": 7, "O_O_bonds": 0}, "structure_from_the_learned_potentials": {"cell_angstrom": [10.5, 10.5, 29.0], "elements": "O O Si O O O O Si Si O O Si O O O Si O O Si Si Si O O Si O O O Si O O Si Si O O O O O Si Si O O O Si Si O O Si O O Si O O O O O O O O O Si O Si Si O O O O Si Si O O Si O Hf O Hf O Hf Hf O O Hf Hf O O O O Hf O O O O O O O Hf O Hf O Hf O Hf O O Hf O O Hf O O O Hf O Hf O O O O O Hf O O O Hf O O O O Hf Hf O Hf Hf Hf O O O Hf O O O O O Hf O O Sr O V Sr O Sr O O O O V O Sr Sr O Sr O", "tags": "0111010001010011100100100000110011000100101011101110101000011010111101111122111211212222112221121111121221112222222211111211121212211212222112221111111111111111111", "positions_angstrom": [[2.293, 9.936, 7.058], [7.075, 9.47, 11.759], [6.374, 6.533, 12.122], [2.644, 5.53, 10.53], [10.026, 10.475, 7.263], [2.574, 5.822, 13.231], [7.614, 9.796, 5.954], [3.198, 8.731, 6.464], [0.568, 2.601, 8.531], [6.424, 1.148, 13.128], [9.346, 1.275, 5.166], [5.939, 0.05, 12.114], [1.461, 1.271, 8.539], [9.196, 4.045, 5.298], [7.861, 2.938, 11.067], [7.318, 6.587, 9.283], [7.95, 7.226, 12.754], [6.15, 9.936, 8.11], [1.002, 10.329, 7.958], [8.359, 4.518, 11.257], [3.392, 6.002, 7.34], [3.493, 7.612, 7.617], [5.595, 7.654, 13.088], [0.441, 7.893, 5.664], [5.853, 1.203, 6.148], [0.282, 7.858, 7.305], [1.754, 5.787, 7.406], [6.083, 5.442, 6.606], [8.45, 7.819, 9.026], [5.465, 0.572, 10.608], [0.398, 6.431, 8.116], [9.341, 2.633, 6.087], [8.112, 5.263, 9.813], [3.584, 3.039, 10.514], [2.081, 8.043, 5.392], [0.166, 2.857, 6.989], [4.703, 9.292, 5.982], [2.964, 4.202, 9.62], [6.062, 10.117, 6.494], [10.09, 9.16, 5.082], [9.755, 1.287, 14.731], [6.029, 2.026, 8.609], [3.34, 6.134, 11.84], [9.2, 10.286, 5.858], [0.468, 9.468, 9.3], [1.471, 3.79, 9.092], [4.168, 8.405, 12.97], [9.614, 5.577, 7.52], [9.641, 1.112, 11.905], [10.049, 0.445, 13.398], [9.863, 2.363, 9.56], [6.267, 6.156, 8.049], [4.469, 9.966, 12.614], [4.55, 5.86, 6.139], [3.351, 8.251, 14.334], [10.116, 6.56, 5.152], [7.469, 5.895, 5.832], [5.995, 3.833, 6.609], [8.076, 2.392, 7.067], [6.413, 0.592, 9.271], [3.343, 7.777, 11.708], [9.087, 5.544, 5.943], [8.851, 1.72, 10.628], [3.85, 4.76, 8.31], [9.609, 8.554, 11.301], [7.955, 0.616, 9.808], [6.439, 7.07, 10.556], [9.897, 8.271, 9.731], [6.465, 2.39, 7.092], [9.788, 4.646, 11.875], [0.288, 6.873, 9.65], [8.364, 8.728, 12.356], [4.679, 9.778, 18.192], [8.416, 0.777, 19.639], [4.63, 0.508, 21.908], [8.122, 1.77, 23.487], [6.805, 8.172, 16.608], [3.182, 8.373, 18.497], [3.108, 3.06, 18.329], [6.368, 2.921, 23.916], [7.823, 2.713, 16.585], [6.997, 6.331, 16.158], [9.868, 4.356, 22.385], [7.604, 2.561, 19.361], [4.63, 5.758, 21.903], [9.875, 0.48, 23.861], [1.119, 0.514, 21.904], [4.624, 7.018, 23.484], [5.306, 5.919, 15.3], [5.235, 2.5, 15.992], [9.878, 8.171, 23.914], [8.126, 8.486, 22.101], [4.627, 8.485, 22.096], [10.473, 6.421, 18.133], [1.113, 6.021, 15.485], [4.623, 1.77, 23.487], [6.381, 10.067, 20.24], [4.492, 5.677, 19.762], [9.863, 9.85, 20.313], [6.488, 3.239, 17.871], [3.024, 7.455, 16.779], [1.12, 1.771, 23.486], [5.086, 7.397, 19.01], [1.119, 3.238, 22.094], [1.121, 7.021, 23.481], [3.174, 4.248, 15.578], [2.651, 1.591, 19.599], [8.074, 5.662, 19.72], [6.379, 0.48, 23.859], [4.622, 3.232, 22.092], [2.872, 5.728, 23.846], [9.875, 9.608, 22.388], [8.118, 5.764, 21.904], [2.871, 4.351, 22.382], [8.12, 3.237, 22.096], [1.114, 5.761, 21.901], [8.935, 6.169, 15.566], [2.964, 9.642, 20.288], [6.323, 4.831, 20.27], [6.606, 8.806, 18.516], [4.574, 4.505, 18.138], [2.872, 8.168, 23.912], [4.987, 2.047, 18.678], [4.516, 0.501, 19.796], [1.64, 9.638, 18.072], [6.373, 5.728, 23.86], [9.815, 4.741, 20.231], [6.372, 8.17, 23.918], [3.318, 6.282, 15.209], [6.378, 9.604, 22.39], [8.13, 0.513, 21.906], [1.073, 0.214, 19.645], [1.113, 5.39, 19.547], [6.371, 4.355, 22.387], [7.751, 10.412, 18.004], [9.87, 2.922, 23.914], [2.872, 0.479, 23.855], [8.124, 7.018, 23.488], [2.871, 2.92, 23.912], [7.302, 5.218, 17.811], [2.61, 6.779, 19.596], [1.124, 8.488, 22.09], [9.869, 5.73, 23.856], [2.875, 9.604, 22.387], [1.086, 0.001, 13.291], [4.871, 5.604, 11.957], [1.884, 9.862, 15.6], [7.883, 7.53, 19.372], [10.392, 6.775, 16.405], [7.404, 0.683, 15.449], [1.368, 4.035, 18.118], [10.198, 2.729, 16.742], [8.998, 9.626, 13.55], [10.208, 1.436, 18.842], [2.613, 1.856, 16.562], [3.558, 2.157, 13.726], [3.671, 2.648, 15.355], [7.133, 5.025, 12.253], [5.441, 3.201, 12.122], [0.068, 6.334, 13.146], [2.892, 4.331, 20.208], [2.548, 1.039, 11.662], [10.472, 8.366, 16.041]]}, "structure_after_r2SCAN": {"cell_angstrom": [10.5, 10.5, 29.0], "elements": "O O Si O O O O Si Si O O Si O O O Si O O Si Si Si O O Si O O O Si O O Si Si O O O O O Si Si O O O Si Si O O Si O O Si O O O O O O O O O Si O Si Si O O O O Si Si O O Si O Hf O Hf O Hf Hf O O Hf Hf O O O O Hf O O O O O O O Hf O Hf O Hf O Hf O O Hf O O Hf O O O Hf O Hf O O O O O Hf O O O Hf O O O O Hf Hf O Hf Hf Hf O O O Hf O O O O O Hf O O Sr O V Sr O Sr O O O O V O Sr Sr O Sr O", "tags": "0111010001010011100100100000110011000100101011101110101000011010111101111122111211212222112221121111121221112222222211111211121212211212222112221111111111111111111", "positions_angstrom": [[2.293, 9.936, 7.058], [6.96, 9.488, 11.684], [6.29, 6.566, 12.053], [2.587, 5.588, 10.412], [10.026, 10.475, 7.263], [2.451, 5.856, 13.07], [7.614, 9.796, 5.954], [3.198, 8.731, 6.464], [0.568, 2.601, 8.531], [6.325, 1.177, 13.048], [9.346, 1.275, 5.166], [5.83, 0.073, 12.049], [1.461, 1.271, 8.539], [9.196, 4.045, 5.298], [7.746, 2.951, 10.987], [7.298, 6.617, 9.265], [7.869, 7.252, 12.662], [6.15, 9.936, 8.11], [1.002, 10.329, 7.958], [8.255, 4.511, 11.235], [3.392, 6.002, 7.34], [3.493, 7.612, 7.617], [5.52, 7.676, 13.042], [0.441, 7.893, 5.664], [5.853, 1.203, 6.148], [0.282, 7.858, 7.305], [1.754, 5.787, 7.406], [6.083, 5.442, 6.606], [8.424, 7.841, 8.963], [5.362, 0.549, 10.538], [0.398, 6.431, 8.116], [9.341, 2.633, 6.087], [8.084, 5.304, 9.807], [3.572, 3.08, 10.537], [2.081, 8.043, 5.392], [0.166, 2.857, 6.989], [4.703, 9.292, 5.982], [2.959, 4.212, 9.611], [6.062, 10.117, 6.494], [10.09, 9.16, 5.082], [9.635, 1.305, 14.638], [6.029, 2.026, 8.609], [3.272, 6.194, 11.724], [9.2, 10.286, 5.858], [0.467, 9.467, 9.288], [1.47, 3.781, 9.085], [4.088, 8.427, 12.906], [9.614, 5.577, 7.52], [9.561, 1.163, 11.844], [9.936, 0.466, 13.313], [9.829, 2.373, 9.519], [6.267, 6.156, 8.049], [4.381, 9.992, 12.581], [4.55, 5.86, 6.139], [3.217, 8.243, 14.223], [10.116, 6.56, 5.152], [7.469, 5.895, 5.832], [5.995, 3.833, 6.609], [8.076, 2.392, 7.067], [6.374, 0.592, 9.265], [3.308, 7.831, 11.596], [9.087, 5.544, 5.943], [8.776, 1.761, 10.574], [3.85, 4.76, 8.31], [9.523, 8.594, 11.239], [7.916, 0.613, 9.784], [6.385, 7.119, 10.494], [9.855, 8.295, 9.688], [6.465, 2.39, 7.092], [9.686, 4.571, 11.855], [0.241, 6.888, 9.644], [8.255, 8.761, 12.275], [4.278, 9.802, 17.943], [8.021, 0.787, 19.4], [4.229, 0.538, 21.657], [7.721, 1.8, 23.236], [6.443, 8.158, 16.373], [2.788, 8.395, 18.323], [2.733, 3.104, 18.138], [5.967, 2.951, 23.665], [7.457, 2.735, 16.307], [6.709, 6.333, 15.918], [9.467, 4.386, 22.134], [7.232, 2.572, 19.078], [4.228, 5.788, 21.652], [9.474, 0.51, 23.61], [0.718, 0.544, 21.652], [4.223, 7.048, 23.233], [5.023, 5.817, 15.089], [4.904, 2.578, 15.761], [9.477, 8.201, 23.663], [7.724, 8.516, 21.85], [4.226, 8.515, 21.844], [10.195, 6.517, 17.886], [0.833, 6.033, 15.238], [4.222, 1.8, 23.236], [5.997, 10.097, 19.977], [4.108, 5.701, 19.529], [9.468, 9.875, 20.061], [6.117, 3.257, 17.6], [2.667, 7.457, 16.603], [0.719, 1.801, 23.235], [4.69, 7.431, 18.803], [0.718, 3.268, 21.843], [0.72, 7.051, 23.23], [2.794, 4.241, 15.409], [2.268, 1.613, 19.37], [7.669, 5.683, 19.494], [5.978, 0.51, 23.608], [4.221, 3.262, 21.841], [2.47, 5.758, 23.595], [9.474, 9.638, 22.136], [7.717, 5.794, 21.653], [2.47, 4.381, 22.131], [7.718, 3.267, 21.845], [0.712, 5.791, 21.65], [8.664, 6.165, 15.394], [2.576, 9.671, 20.049], [5.925, 4.838, 20.018], [6.204, 8.808, 18.277], [4.193, 4.546, 17.895], [2.471, 8.198, 23.661], [4.607, 2.086, 18.442], [4.126, 0.534, 19.543], [1.249, 9.648, 17.852], [5.972, 5.758, 23.609], [9.421, 4.779, 19.963], [5.971, 8.2, 23.666], [3.051, 6.27, 15.081], [5.977, 9.634, 22.139], [7.729, 0.543, 21.654], [0.673, 0.251, 19.4], [0.73, 5.426, 19.319], [5.97, 4.385, 22.136], [7.38, 10.397, 17.761], [9.469, 2.952, 23.663], [2.471, 0.509, 23.603], [7.723, 7.048, 23.237], [2.47, 2.95, 23.661], [6.946, 5.226, 17.566], [2.231, 6.799, 19.407], [0.723, 8.518, 21.839], [9.468, 5.76, 23.605], [2.474, 9.634, 22.136], [0.952, -0.026, 13.172], [4.796, 5.659, 11.845], [1.704, 9.875, 15.465], [7.482, 7.546, 19.138], [10.125, 6.823, 16.158], [7.291, 0.575, 15.324], [0.997, 4.08, 17.884], [9.83, 2.852, 16.537], [8.86, 9.674, 13.461], [9.813, 1.466, 18.595], [2.317, 1.841, 16.38], [3.267, 2.168, 13.545], [3.328, 2.654, 15.179], [7.038, 5.054, 12.216], [5.292, 3.275, 12.328], [-0.024, 6.394, 12.926], [2.51, 4.348, 19.962], [2.394, 1.055, 11.554], [10.204, 8.401, 15.734]]}, "run_times": ["melt and quench of 2 cells with the learned potential PET-MAD, 64 runs (163 atoms): 2,560 to 5,248 s each on 4 vCPUs (AMD EPYC, Intel Xeon).", "r²SCAN relaxation, 128 runs (163 atoms): 107 to 1,574 s each on 16 vCPUs (AMD EPYC, Intel Xeon).", "HSE06 single point, 4 runs (163 atoms): 439 to 1,027 s each on 16 vCPUs (AMD EPYC, Intel Xeon)."]}